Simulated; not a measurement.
{"formula": "NdCuW2O8", "space_group": "P-1", "property": "quasiparticle band gap", "method": {"name": "G₀W₀ from r²SCAN with our DFT code's correction for the incomplete basis, without phonons or spin–orbit coupling, but for the values that name the coupling", "program": "Our DFT code, with the basis correction from", "known_error": "In our tests on 40 compounds of Cu, G₀W₀ from r²SCAN with the basis correction and the self-energy's diagonal alone missed 26 measured band gaps by 0.3 eV on average (by 14% in the median) and by 0.8 at worst, and was too wide in 6 and too narrow in 20. It lay from 0.19 eV below to 0.78 eV above the 14 measured optical gaps, which excitons can lower, and differed from them by 7% in the median. Spin–orbit coupling was included in those tests."}, "notes": ["Spin–orbit coupling on W can narrow the gap by tenths of an eV or more where its p or d states form a band edge, above all a degenerate one.", "Excitons absorb light below this gap: by some tens of meV in a covalent semiconductor, by up to several tenths of an eV in an oxide, and by 1 to 4 eV where molecular ions or separate groups, such as NO₂⁻ or VO₄³⁻, hold them.", "Coordinates of k are in the reciprocal axes of the conventional cell.", "The remaining notes are on the crystal's structure and ground state.", "Nd is calculated as trivalent, with its 4f electrons held in the core, so their moment and levels are left out. Its PAW file is pslibrary's, regenerated with an added f projector that was set by agreement with VASP.", "r²SCAN binds monovalent Cu in oxides too weakly against divalent Cu and the metal, by about 0.1 eV for each Cu atom in our test against measurement. So it makes Cu₂O unstable against CuO and Cu, though the real one is stable.", "The ground state's values with spin–orbit coupling are our DFT code's without it, plus the changes that VASP finds in r²SCAN, since our DFT code can't add it with our PAW files that hold 4f electrons in the core."], "structure": {"cell": {"a": 4.984, "b": 6.048, "c": 6.256, "alpha": 109.22, "beta": 92.51, "gamma": 111.18}, "sites": [["Nd", "1a", 0, 0, 0], ["Cu", "1f", 0.5, 0, 0.5], ["W", "2i", 0.2435, 0.4772, 0.6652], ["O", "2i", 0.0266, 0.6879, 0.66], ["O", "2i", 0.0126, 0.2579, 0.7756], ["O", "2i", 0.4641, 0.2976, 0.5224], ["O", "2i", 0.5068, 0.2759, 0.0836]], "relaxed_in": "r²SCAN", "starting_structure": "a calculated one from the Materials Project"}, "values": {"band_gap_eV": 2.73, "gap_type": "indirect", "valence_top_at": "zone-boundary point k = (0.5, −0.5, 0)", "conduction_bottom_at": "zone-boundary point k = (0, 0.5, −0.5)", "least_direct_gap_eV": 2.87, "least_direct_gap_at": "zone-boundary point k = (0, 0.5, −0.5)", "numerical_error_eV": 0.25, "quasiparticle_weight_at_valence_top": 0.65, "quasiparticle_weight_at_conduction_bottom": 0.77, "gap_between_the_same_states_in_r²SCAN_eV": 1.46, "gap_between_the_same_states_with_bare_exchange_eV": 13.0, "band_gap_with_spin_orbit_eV": 2.69, "least_direct_gap_with_spin_orbit_eV": 2.82}, "ground_state": {"method": "r²SCAN", "program": "our DFT code", "energy_above_hull_meV_per_atom": 35, "band_gap_eV": 1.45, "band_gap_with_spin_orbit_eV": 1.41, "magnetic_order_without_4f_moments": "none"}, "notes_on_the_results": {"notes": ["On 36 k-points, with the screening and the empty bands cut off at 100 eV, G₀W₀'s gap is an unconverged 2.67 eV between the final edge states. Extrapolating the mesh, from 18 and 36 points, changes that by −0.01 eV. Our DFT code's own correction for the incomplete basis, taken from two further runs on that finer mesh, one without it and one with it and with the program's own choice of bands and screening cutoff, changes it by +0.07 eV. An edge lies between the mesh's points, where the correction is interpolated. The numerical error is about ±0.25 eV, mostly from the basis. The basis's share of that error isn't measured for this crystal, but is taken as 40% of the correction, and at least 0.25 eV.", "The compact d levels of Cu converge very slowly with the basis in GW, so where they form a band edge, the gap rests on our DFT code's correction for that basis, and may be off by a few tenths of an eV.", "The 4f electrons of Nd are held in the core, so this is the gap between the other bands, and any 4f level inside it is missed.", "The gap with spin–orbit coupling is G₀W₀'s, less the 0.04 eV that the coupling takes from the gap in VASP's r²SCAN on this structure. That is only an estimate. The least direct gap with it is estimated in the same way. The coupling can't be added in our DFT code, since our PAW files with 4f electrons in the core are only scalar-relativistic.", "As is usual, this G₀W₀ takes only the self-energy's diagonal, and linearises the quasiparticle equation. The weights Z are from the runs without the basis correction.", "Our DFT code gives the quasiparticle levels and their correction for the basis, and our own scripts extrapolate them in k-points and interpolate them onto a denser mesh of k-points."]}, "run_times": {"this_property": ["Our DFT code, G₀W₀@r²SCAN quasiparticle energies with their ground state (12 atoms, 18 k-points, 423 bands, 100 eV screening cutoff): 14 s on 4 vCPUs (AMD EPYC).", "Our DFT code, G₀W₀@r²SCAN quasiparticle energies with their ground state (12 atoms, 36 k-points, 423 bands, 100 eV screening cutoff): 8 s on 16 vCPUs (AMD EPYC).", "Our DFT code, r²SCAN single point with band energies (12 atoms, 64 k-points, bands at 25 k-points): 9 s on 4 vCPUs (AMD EPYC).", "Our DFT code, G₀W₀@r²SCAN quasiparticle energies without the basis correction, with their ground state (12 atoms, 36 k-points, 423 bands, 100 eV screening cutoff): 45 s on 4 vCPUs (Intel Xeon).", "Our DFT code, G₀W₀@r²SCAN quasiparticle energies with the basis correction, with their ground state (12 atoms, 36 k-points, 285 bands, 100 eV screening cutoff): 49 s on 4 vCPUs (Intel Xeon).", "Together these used 9.9 vCPU-minutes."]}}